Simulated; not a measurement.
{"formula": "V2AlC", "space_group": "P6_3/mmc", "property": "relaxed structure and ground state", "method": {"name": "optB88-vdW", "program": "VASP 6.6.1", "in_general": "The crystal is relaxed with density functional theory in VASP, a plane-wave PAW code, using optB88-vdW, a nonlocal van der Waals functional, with spin. DFT starts from a learned potential's guess (PET-MAD or PET-OMat) where that lies near the starting structure, and from the starting structure too where the guess goes far. A few collinear magnetic orders are tried wherever a moment survives, and the relaxation keeps the starting symmetry unless such an order lowers it. All this is at 0 K, for perfectly ordered crystals, without zero-point energy, spin–orbit coupling or a Hubbard U. VASP gives the energies, forces and stresses, and our own optimiser moves the atoms and the cell, with the stress corrected for the finite cutoff."}, "values": {"volume_Å3_per_atom": 11.98, "density_g_per_cm3": 4.88, "formation_energy_eV_per_atom": -0.544, "band_gap_eV": 0.0, "magnetic_order": "none"}, "structure": {"cell": {"a": 2.908, "c": 13.088}, "sites": [["V", "4f", "1/3", "2/3", 0.5857], ["Al", "2c", "1/3", "2/3", 0.25], ["C", "2a", 0, 0, 0]], "relaxed_in": "optB88-vdW", "starting_structure": "a calculated one from the Materials Project", "before_relaxation": {"space_group": "P6_3/mmc", "cell": {"a": 2.888, "c": 13.105}, "sites": [["V", "4f", "1/3", "2/3", 0.5864], ["Al", "2c", "1/3", "2/3", 0.25], ["C", "2a", 0, 0, 0]]}}, "notes_on_the_results": {"notes": ["Relaxed V₂AlC: space group P6_3/mmc, 8 atoms in the primitive cell, 11.98 Å³ per atom, 4.88 g/cm³", "Neighbours: V has 3 C at 2.02 Å, 3 Al at 2.73 Å and 9 V (3 at 2.80 and 6 at 2.91 Å). Al has 6 V at 2.73 Å and 6 Al at 2.91 Å [anticuboctahedron]. C has 6 V at 2.02 Å [CV₆ octahedron].", "Formation energy: −0.544 eV per atom, from bcc V (space group Im-3m), fcc Al (space group Fm-3m) and graphite (space group P6_3/mmc).", "Magnetism: no moments. No lower state came from starting with parallel or opposed spins.", "Band gap (optB88-vdW): none, so it is a metal. The density of states at the Fermi level, averaged over about 0.1 eV, is 0.62 per eV per atom."]}, "run_times": {"this_calculation": ["VASP, optB88-vdW single point, 10 runs (8 atoms): from 40 s (363 k-points, light settings) to 77 s (363 k-points, spin-polarised, light settings) on 16 vCPUs, summing to 9.9 min.", "VASP, optB88-vdW single point, 2 runs (16 atoms, 216 k-points, spin-polarised, light settings): 2.0 to 2.3 min each on 32 vCPUs (AMD EPYC).", "The learned potential PET-OMat, finite-difference Hessian to precondition DFT's relaxation (8 atoms): 9 s on 4 vCPUs (AMD EPYC).", "VASP, optB88-vdW relaxation (8 atoms, 300 k-points, 3 steps): 1.9 min on 16 vCPUs (AMD EPYC).", "VASP, optB88-vdW single point with band energies (8 atoms, 588 k-points, bands at 111 k-points): 98 s on 16 vCPUs (Intel Xeon).", "Together these used 5.9 vCPU-hours."]}}